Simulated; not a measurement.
{"formula": "BaIrCu2", "space_group": "R3m", "property": "orbital make-up of the electronic states", "method": {"name": "r²SCAN, with Löwdin's projections of the states", "program": "our DFT code", "known_error": "In our tests on 61 crystals, our DFT code and VASP agreed within 0.05 eV on a centre and 1 point on a share nine times in ten, but another choice of orbitals often changes a share by 10 to 60% of itself, and typically moves a centre by 0.1 eV, or by 0.3 for an early metal's d and 0.7 for a metal's p."}, "notes": ["Our DFT code projects the states on free atoms' orbitals, made orthogonal by Löwdin's method, and our own script averages over energy, so counts and shares are approximate.", "A shell's centre is the mean energy of the middle 80% of its filled states, over all its element's atoms, and its marks are the means around their 10% and 90% points. Its count includes its share of the bonds, so a formally empty shell has one too.", "Energies are from the Fermi level, and states are counted down to −12 eV, or −17 for Ba 5p. A shell may have gaps between its marks, so its centre is a mean and needn't be a level. Weight in a distant band can pull a mark far out, and the centre too.", "Densities of states are of both spins, and are converged to about 5%, except beside narrow peaks and in dips. Those at the Fermi level are averaged over about 0.1 eV, so beside a steep edge they take in its tail.", "The rest of the states lies in shells that aren't named, such as most elements' outer s, or in no orbital, as between the atoms. Most metals' empty p shells aren't projected on, so their neighbours' counts and shares take in part of that weight.", "The empty d shell of Ba is projected on for the shares, and not for the counts.", "The d shell of Ba is wide enough to take in part of the neighbours' states, so its weight at the Fermi level can be too high.", "These states are calculated without spin–orbit coupling, which would split Ba 5p and Ir 5d."], "values": {"filled_shells": {"Ba 5p": {"electrons_per_atom": 6.0, "centre_eV": -13.83, "lower_mark_eV": -14.1, "upper_mark_eV": -13.5}, "Ir 5d": {"electrons_per_atom": 8.5, "centre_eV": -2.28, "lower_mark_eV": -4.5, "upper_mark_eV": -0.7}, "Cu 3d": {"electrons_per_atom": 9.7, "centre_eV": -3.01, "lower_mark_eV": -4.3, "upper_mark_eV": -1.7}}, "states_at_the_fermi_level_per_eV_per_atom": 0.42, "mean_states_per_eV_per_atom_in_ranges_from_the_fermi_level": {"−1.5 to 0 eV": 0.81, "−0.3 to 0 eV": 0.54, "0 to 0.3 eV": 0.46, "0 to 1.5 eV": 0.56}, "shares_at_the_fermi_level_percent": {"Ir 5d": 42, "Cu 3d": 22, "Ba 5d": 11, "the rest": 25}, "states_at_the_fermi_level_per_eV_per_atom_of_its_element": {"Ba 5d": 0.18, "Ir 5d": 0.71, "Cu 3d": 0.19}}, "structure": {"cell": {"a": 4.317, "c": 16.316}, "sites": [["Ba", "3a", 0, 0, 0], ["Ir", "3a", 0, 0, 0.1823], ["Cu", "3a", 0, 0, 0.5062], ["Cu", "3a", 0, 0, 0.82]], "relaxed_in": "r²SCAN", "starting_structure": "a calculated one from the Alexandria database"}, "ground_state": {"method": "r²SCAN", "program": "our DFT code", "energy_above_hull_meV_per_atom": 71, "magnetic_order": "none"}, "notes_on_the_results": {"notes": ["Within 1.5 eV of the Fermi level the density of states, per eV and atom and averaged over about 0.1 eV, is highest (1.49) at the lower end of that range. Within 1.5 eV of the Fermi level it is lowest (0.38) at −0.55 eV."]}, "run_times": {"this_property": ["Our DFT code, r²SCAN single point with density of states, 2 runs (4 atoms, 10×10×10 k-mesh, 18×18×18 k-mesh for the density of states): 17 to 28 s each on 16 vCPUs.", "Of these, the runs added for the analysis of the shells (methods run: r²SCAN) used 7.5 vCPU-minutes.", "Of these, the runs added for the analysis of the Fermi level (methods run: r²SCAN) used 4.5 vCPU-minutes.", "A calculation may also rest on runs that weren't added for it."]}}